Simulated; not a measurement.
{"formula": "Ni2Al5", "space_group": "P6_3/mmc", "property": "optical response and colour of a metal", "method": {"name": "r²SCAN", "program": "dft", "known_error": "In our tests on 21 metals, its reflectance near 633 nm missed the measured one by 4 percentage points in the median, but by 19 to 28 in copper, TiN and AuAl₂, and in an earlier test by 38 in VN."}, "notes": ["The spectrum is that of independent particles, without local fields or spin–orbit coupling. The free electrons' damping isn't calculated, but taken as 0.1 eV. The transitions between bands are smeared by 0.1 eV, and their lifetimes, which would smooth peaks and dips, are left out.", "A reflectance is a flat surface's at normal incidence, and the colour is that of its mirror reflection in daylight. They and ε are means over polarisations. The film is free-standing and has that mean ε, and the sunlight is AM1.5G. The sphere is far smaller than the wavelength, and a value for a range is a mean over photon energy.", "The lowest plasmon is taken as the first energy at which ε₁ rises through zero with an ε₂ under 2, or under 5 if that zero is sharp. The strongest peak of energy loss can lie far higher. Over 8 eV ε₁ often grazes zero, so the plasmon can be many eV wide, and another zero could have counted. Its energy hasn't been tested against measurement."], "values": {"unscreened_plasma_energy_of_free_electrons_eV": 3.88, "least_unscreened_plasma_energy_over_polarisations_eV": 3.61, "polarisation_of_plasmon_and_onset": "none, as they are those of the mean ε", "lowest_plasmon_eV": 17.41, "interband_onset_eV": null, "reflectance_percent": {"450 nm": 61, "550 nm": 63, "633 nm": 60, "650 nm": 60}, "permittivity_at_633_nm": {"ε1": 2.0, "ε2": 32}, "interband_ε2": {"0.5 eV": 102, "0.75 eV": 58, "1 eV": 36, "1.25 eV": 31, "1.5 eV": 27, "2 eV": 33, "3 eV": 16, "5 eV": 9.4}, "colour_CIELAB": {"L*": 83, "a*": -3, "b*": 1, "C*": 3}, "sunlight_absorbed_by_an_opaque_piece_percent": 37, "daylight_through_a_10_nm_film_percent": 13, "width_of_hyperbolic_range_eV": 0.0, "absorption_of_a_small_sphere_in_water_um2_per_um3": {"400 to 700 nm": 11, "700 to 1350 nm": 4.4}, "mean_interband_ε2_from_800_to_2500_nm": 46}, "structure": {"cell": {"a": 7.781, "c": 7.409}, "sites": [["Ni", "2c", "1/3", "2/3", 0.25], ["Ni", "6h", 0.8707, 0.7414, 0.25], ["Al", "2a", 0, 0, 0], ["Al", "6h", 0.5274, 0.0548, 0.25], ["Al", "12k", 0.194, 0.388, 0.0587]], "relaxed_in": "r²SCAN", "starting_structure": "a guess, made by putting other elements into another crystal's structure, and relaxing or resizing it with learned potentials"}, "ground_state": {"method": "r²SCAN", "program": "dft", "energy_above_hull_meV_per_atom": 32, "magnetic_order": "none"}, "notes_on_the_results": {"notes": ["The free electrons' plasma energy is 3.88 eV (4.0 across c and 3.6 along c). The mean ε₁ first rises through zero at 1.41 eV, but with an ε₂ of 28 that is too damped to count as a plasmon. The lowest zero that is sharp, or has little loss, is the plasmon at 17.41 eV.", "The mean ε₂ of the transitions between bands is already over 1 at 0.3 eV, the lowest energy that is looked at, so no onset is given. A clear window, in which it stays under 1 just above the plasmon, is looked for only where the plasmon lies under 5 eV.", "At 633 nm, depending on the polarisation, it reflects 62% across c and 57% along c, a contrast of 5 points.", "The absorption of a small sphere of it in water has no strong, clear peak between 0.5 and 5 eV, but rises to 54 μm² per μm³ by 5 eV. The sphere's plasmon needs ε₁ near −3.5 and a small ε₂.", "From 1.98 eV to 2.30 eV, ε₁ is negative for one polarisation and positive for another, and that is the widest of several such stretches. But to count as hyperbolic it has to be larger in size than ε₂ in both, and no such range is 0.05 eV wide. Within that stretch it comes nearest at 2.10 eV, where ε is −4.5 + 34i across c and 3.7 + 29i along c."]}, "run_times": {"this_property": ["r²SCAN single point with independent-particle optics (28 atoms, 6×6×6 k-mesh, 265 bands, k·p interpolation between the k-points): 95 s on 16 vCPUs (Intel Xeon)."]}}